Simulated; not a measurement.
{"stack_from_the_bottom_up": "Ru(0001) | 4 atomic planes of Al(111) | Ru(0001)", "subject": "The electrical resistance and the adhesion of a thin crystalline layer between two conductors, as at the floor of a via in a chip's wiring.", "series": ["Conductors on both sides of 4 atomic planes of Al(111) (what changes is the conductor, and with it the match of the lattices)", "Liners between two crystals of Ru(0001) (what changes is the liner, which is one sheet, a film of about 1 nm, or a few such films)"], "method": {"structure": "Plane-wave PAW r²SCAN in our DFT code, at 0 K, with a smooth cutoff centred on 450 eV and no spin–orbit coupling. The slab has 56 atoms and 26 Å², with vacuum beyond it and a dipole correction. Its crystals share one plane lattice, at which each bulk was relaxed along the normal. Each lead's outer planes keep that bulk's spacing, and the upper ones move as one block. The rest was relaxed with 28 k-points in the plane and 0.2 eV of Gaussian smearing, without spin.", "search": "The learned potentials PET-MAD-XS and PET-MAD proposed forms, in 360 relaxations and short anneals. Those varied each crystal's translation and twin, and the number of each lead's atoms at its face (by whole formula units), which come from or go to its bulk. 2 of 2 independent searches ended within 0.01 J/m² of PET-MAD's lowest. r²SCAN relaxed 6 forms, and the lowest that kept both leads' crystals whole is given. The faces, their terminations and orientation, and the repeat were chosen, and not searched. The interfaces were kept sharp, so mixing and reaction weren't tried.", "resistance": "Landauer transmission at zero bias between two semi-infinite perfect crystals, from plane-wave PAW DFT in our DFT code, in r²SCAN, PBEsol and LAK (the meta-GGA of Lebeda, Aschebrock and Kümmel), all on one structure. The junction's potential comes from a slab of 100 atoms, with about 15 Å or more of each crystal, k-points that span 38 Å or more, a Gaussian smearing of 0.1 eV and no search for lower electronic states. Each crystal's potential comes from a bulk run of its own. The plane waves fade out smoothly around 450 eV in r²SCAN, 360 eV in PBEsol and 570 eV in LAK. The conductance per area, G, is averaged over the electrons' energies at 300 K, with the atoms at rest, and is summed over 1,450 inequivalent k-points in r²SCAN, which the program refined. With G₁ and G₂ the perfect crystals' ballistic conductances, the specific resistance is 1/G − (1/G₁ + 1/G₂)/2, a formula that takes the arriving electrons' directions to be randomised. 1 fΩ m² is 10⁻¹⁵ Ω m².", "adhesion": "The work of adhesion parts two materials. A bare lead is left with a perfect, pure face, for which any atoms come from or go to its bulk, and a film stays on its other side. The stack has the same layers from both ends, so only its upper side was parted. Each half keeps the stack's plane lattice, and was shaken and relaxed by r²SCAN, with no search for reconstructions. The energies are single points with 66 k-points and 0.15 eV of smearing, extrapolated to none, each with a search for lower electronic states, which tries other magnetic orders in r²SCAN only. PBEsol and RPBE use r²SCAN's structures, scaled evenly to their own mean volume of the two leads."}, "checks_and_errors": {"resistance": "This method missed its lab check. On sharp joins of 27 pairs of elemental metals, the main method differed from the resistances measured in cold, mostly sputtered multilayers by a factor of 1.8 on average, with 16 too high, and several off by over threefold. A magnet counted by a quarter of the sum of its two spins' resistances. Without the 4 pairs that mix most in those samples the mean factor was 1.6. Where two pairs' measurements differ by over 75%, it ordered them rightly 83% of the time. Through a layer of h-BN it was many orders of magnitude under the one measurement, whose transferred sheet may not have been in clean contact. We found no usable measurement for a conducting liner, a residue or a compound's join. As a second code, SIESTA with TBtrans repeated 88 of our smaller junctions in PBEsol, on the same structures and by the same formula. Of those, 53 had a liner or residue, and 81 were drawn at random. It gave no result on 2 more. It hadn't finished 2 more. Our DFT code's whole resistance differed from SIESTA's by a median 1.9%, and by at most 17%.", "adhesion": "Works of adhesion missed our lab check, on 12 similar pairs, nearly all with Cu. Clean cells at 0 K differed from the measurements, most of which were made hot, by 99% of their size on average (10 too high).", "our_tests_of_these_stacks": "In 12 stacks, longer leads with refined k-points moved the resistance by under 4%, but by 9% through graphene. In eight, denser k-points moved the work by under 1%. Relaxing 4 Å more of each lead moved the work by up to 3%, and the resistance by up to 4% in six joins and by 5, 9 and 21% through three crystalline films. In 11 such stacks drawn at random, a search of twice the effort from another seed found a form over 0.01 J/m² lower once, by 0.08 J/m². The match matters more: Mo(001) | TiN(001) | Mo(001) had about three times the resistance and twice the adhesion with Mo[100] along TiN[110], atom for atom, as with their cube axes aligned, at 8:9 cells.", "limits": "The film has no vacancies or grain boundaries, and its atoms are at rest, so it lacks a real film's own resistivity, and its resistance needn't rise with its thickness. A real liner is often amorphous, off its formula or oxidised. A small repeat has no widely spaced misfit dislocations, and fixes the crystals' orientation and strain."}, "layers_in_r²SCAN": {"lower Ru": {"crystal": "hcp", "surface_cells": 4, "principal_strains_in_the_plane_percent": [1.5, 1.5], "strain_along_the_normal_percent": -0.8}, "Al": {"crystal": "fcc", "surface_cells": 4, "principal_strains_in_the_plane_percent": [-2.8, -2.8], "height_from_its_lowest_atom_to_its_highest_A": 7.13, "mean_and_largest_distance_of_an_atom_from_its_crystal's_site_A": [0.02, 0.03], "least_angle_between_its_closest_rows_and_those_of_the_crystal_below_deg": 0}, "upper Ru": {"crystal": "hcp", "surface_cells": 4, "principal_strains_in_the_plane_percent": [1.5, 1.5], "strain_along_the_normal_percent": -0.8, "least_angle_between_its_closest_rows_and_those_of_the_crystal_below_deg": 0}, "atoms_added_to_the_lower_and_the_upper_lead's_perfect_face": [0, 0]}, "resistance": {"by_method": {"r²SCAN": {"specific_resistance_fOhm_m2": 1.59, "conductance_per_fOhm_m2": 0.4565, "perfect_crystal's_ballistic_conductance_per_fOhm_m2": 1.67, "percent_of_channels_reflected": 72.7, "program's_estimate_of_the_k_sum's_error_in_the_conductance_percent": 0.8}, "PBEsol": {"specific_resistance_fOhm_m2": 1.59, "conductance_per_fOhm_m2": 0.4553, "perfect_crystal's_ballistic_conductance_per_fOhm_m2": 1.66, "percent_of_channels_reflected": 72.6, "program's_estimate_of_the_k_sum's_error_in_the_conductance_percent": 0.8}, "LAK": {"specific_resistance_fOhm_m2": 1.65, "conductance_per_fOhm_m2": 0.4454, "perfect_crystal's_ballistic_conductance_per_fOhm_m2": 1.68, "percent_of_channels_reflected": 73.5, "program's_estimate_of_the_k_sum's_error_in_the_conductance_percent": 0.8}}, "range_across_methods_as_percent_of_their_mean": 3.6, "what_it_adds_to_a_via_of_10_by_10_nm_in_r²SCAN_ohm": 15.9}, "adhesion": {"Al | upper Ru": {"work_of_adhesion_J_m2": {"r²SCAN": 4.83, "PBEsol": 4.95, "RPBE": 4.09}, "work_functions_of_the_parted_faces_in_r²SCAN_eV": {"lower half": 4.13, "upper half": 4.89}}}, "with_copper_for_comparison": {"Cu(111) | 4 atomic planes of Al(111) | Cu(111)": {"specific_resistance_fOhm_m2": {"r²SCAN": 0.228, "PBEsol": 0.183, "LAK": 0.247}, "work_of_adhesion_J_m2": {"r²SCAN": 2.57, "PBEsol": 2.7, "RPBE": 1.99}}}, "bonds_and_charges_in_r²SCAN": {"lower Ru | Al": {"spacing_of_the_two_first_layers_A": 2.05, "their_ranges_of_heights_A": [0.0, 0.0], "pairs_of_the_two_materials": {"Ru-Al": {"shortest_A": 2.59, "within_3.19_A": {"per_nm2": 46.0, "mean_A": 2.59}}}, "atoms_at_the_interface": {"lower Ru": {"Ru": {"atoms": 4, "mean_bader_charge_e": -1.12}}, "Al": {"Al": {"atoms": 4, "mean_bader_charge_e": 1.18}}}}, "Al | upper Ru": {"spacing_of_the_two_first_layers_A": 2.05, "their_ranges_of_heights_A": [0.0, 0.0], "pairs_of_the_two_materials": {"Al-Ru": {"shortest_A": 2.59, "within_3.19_A": {"per_nm2": 46.0, "mean_A": 2.59}}}, "atoms_at_the_interface": {"Al": {"Al": {"atoms": 4, "mean_bader_charge_e": 1.18}}, "upper Ru": {"Ru": {"atoms": 4, "mean_bader_charge_e": -1.12}}}}, "the leads' deeper relaxed planes": {"lower Ru": {"Ru": {"atoms": 8, "mean_bader_charge_e": 0.01}}, "upper Ru": {"Ru": {"atoms": 8, "mean_bader_charge_e": 0.01}}}, "net_bader_charge_e_per_nm2": {"lower Ru": -16.9, "Al": 33.9, "upper Ru": -16.9}}, "structure": {"about": "The relaxed slab. Its first 8 atoms and its next 8 are perfect crystal, which the lower and the upper lead continue.", "cell_A": [[5.4887, 0.0, 0.0], [-2.7444, 4.7534, 0.0], [0.0, 0.0, 42.0]], "atoms_A": [["Ru", 0.0, 0.0, 8.614], ["Ru", -1.372, 2.377, 8.614], ["Ru", 2.744, 0.0, 8.614], ["Ru", 1.372, 2.377, 8.614], ["Ru", -1.372, 3.961, 6.5], ["Ru", 0.0, 1.584, 6.5], ["Ru", 1.372, 3.961, 6.5], ["Ru", 2.744, 1.584, 6.5], ["Ru", 4.109, 2.371, 32.478], ["Ru", 2.737, 4.748, 32.478], ["Ru", 1.365, 2.371, 32.478], ["Ru", -0.008, 4.748, 32.478], ["Ru", 2.737, 3.164, 34.593], ["Ru", 4.109, 0.787, 34.593], ["Ru", -0.008, 3.164, 34.593], ["Ru", 1.365, 0.787, 34.593], ["Ru", -1.371, 3.966, 14.931], ["Ru", 0.001, 1.589, 14.931], ["Ru", 1.374, 3.966, 14.931], ["Ru", 2.746, 1.589, 14.931], ["Ru", 0.002, 0.003, 12.833], ["Ru", -1.37, 2.38, 12.833], ["Ru", 2.746, 0.003, 12.833], ["Ru", 1.374, 2.38, 12.833], ["Ru", -1.37, 3.965, 10.727], ["Ru", 0.002, 1.588, 10.727], ["Ru", 1.374, 3.965, 10.727], ["Ru", 2.746, 1.588, 10.727], ["Al", 1.371, 2.38, 16.981], ["Al", -1.373, 2.38, 16.981], ["Al", -0.001, 0.003, 16.981], ["Al", 2.743, 0.003, 16.981], ["Al", 2.74, 3.171, 19.365], ["Al", -0.004, 3.171, 19.365], ["Al", 1.368, 0.794, 19.365], ["Al", 4.112, 0.794, 19.365], ["Al", -1.376, 3.954, 21.725], ["Al", 1.369, 3.954, 21.725], ["Al", 2.741, 1.577, 21.725], ["Al", -0.003, 1.577, 21.725], ["Al", -0.006, 4.745, 24.109], ["Al", 2.738, 4.745, 24.109], ["Al", 4.11, 2.368, 24.109], ["Al", 1.366, 2.368, 24.109], ["Ru", 2.735, 3.159, 26.159], ["Ru", 4.108, 0.783, 26.159], ["Ru", -0.009, 3.159, 26.159], ["Ru", 1.363, 0.783, 26.159], ["Ru", 4.107, 2.369, 28.258], ["Ru", 2.735, 4.745, 28.258], ["Ru", 1.363, 2.369, 28.258], ["Ru", -0.009, 4.745, 28.258], ["Ru", 2.735, 3.16, 30.365], ["Ru", 4.107, 0.784, 30.365], ["Ru", -0.009, 3.16, 30.365], ["Ru", 1.363, 0.784, 30.365]]}, "run_times": ["r²SCAN relaxation of a bulk crystal, in our DFT code, 2 runs (1 to 2 atoms): 4 to 7 s each on 8 vCPUs (AMD EPYC).", "r²SCAN relaxation of the bulk crystals on their common plane lattice, in our DFT code (2 atoms): 16 s on 16 vCPUs (Intel Xeon 6975P-C).", "search for the stack's forms with the learned potentials PET-MAD-XS and PET-MAD, 2 runs (56 atoms): 191 to 308 s each on 16 vCPUs (AMD EPYC).", "r²SCAN relaxation of the stack, in our DFT code, 6 runs (56 atoms): 189 to 652 s each on 16 vCPUs (AMD EPYC, AMD EPYC 9755, Intel Xeon, Intel Xeon Platinum 8488C).", "r²SCAN single point, in our DFT code, 3 runs (20 to 56 atoms): 243 to 957 s each on 16 vCPUs (AMD EPYC, AMD EPYC 9755, Intel Xeon).", "r²SCAN relaxation of one of the parted halves, in our DFT code, 2 runs (20 to 36 atoms): 28 to 50 s each on 16 vCPUs (AMD EPYC, AMD EPYC 9755).", "PBEsol relaxation of a bulk crystal, in our DFT code (2 atoms): 10 s on 8 vCPUs (AMD EPYC).", "PBEsol single point, in our DFT code, 3 runs (20 to 56 atoms): 205 to 405 s each on 16 vCPUs (Intel Xeon, Intel Xeon 6975P-C).", "RPBE relaxation of a bulk crystal, in our DFT code (2 atoms): 7 s on 8 vCPUs (AMD EPYC).", "RPBE single point, in our DFT code, 3 runs (20 to 56 atoms): 121 to 567 s each on 16 vCPUs (AMD EPYC, AMD EPYC 9755, Intel Xeon 6975P-C).", "r²SCAN transmission in our DFT code, 2 runs (100 atoms): 58 to 142 s each on one H100.", "PBEsol transmission in our DFT code, 2 runs (100 atoms): 45 to 153 s each on one H100.", "LAK transmission in our DFT code, 2 runs (100 atoms): 62 to 191 s each on one H100."]}